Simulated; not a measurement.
{"formula": "V2CrGe", "space_group": "P4_2/mmc", "property": "relaxed structure and formation energy", "method": {"name": "r²SCAN", "program": "dft", "known_error": "On magnetic metals in our tests, it missed measured formation enthalpies by 0.08 eV per atom and volumes by 2% on average. Its competing phases and elements may have used one too. Put on one zero, their energies agreed within 0.13 meV per atom in nine of ten, but about one magnetic run in fifty ended in another state."}, "notes": ["A learned potential took the relaxation's first steps, and DFT finished it. No distortion of lower symmetry was looked for, except any that an order of spins or orbitals brings, so the crystal may be unstable against one.", "The hull is built from a list of measured and predicted phases of these elements, in the same method. Most of those were relaxed by a learned potential and then loosely by DFT, which in a few left the potential's cell as it was.", "In our tests the cohesive energies of 22 transition metals missed by 0.4 eV per atom on average, and a compound carries its elements' errors in proportion.", "The states at the Fermi level are averaged over about 0.1 eV.", "The formation energy is relative to bcc V, antiferromagnetic bcc Cr and diamond Ge.", "Our list of phases has no other structure of this formula, so none was compared.", "r²SCAN puts the magnetic metals Cr, Fe and Co too low in energy beside many of their compounds, so one that has been made can seem unstable, most of all where that element is among its competing phases. In our tests, the formation energies of CoSb, Co₂P, Zr₂Co, HfCo₂, FeGe, FeSi and Cr₃Si lay about 0.1 to 0.2 eV per atom above measured ones, but those of Pt's alloys with Cr or Fe (CrPt₃, FePt, FePt₃ and Fe₃Pt) lay about as far below.", "r²SCAN can give a metal moments that are too large, or that the real one lacks, and can choose the wrong order."], "values": {"formation_energy_eV_per_atom": -0.288, "energy_above_hull_meV_per_atom": 19, "cohesive_energy_eV_per_atom": 4.47, "band_gap_eV": 0.0, "states_at_fermi_level_per_eV_per_atom": 0.53, "unenhanced_sommerfeld_coefficient_mJ_per_K2_per_mol_of_atoms": 1.24, "density_g_per_cm3": 7.26, "volume_Å3_per_atom": 12.96, "magnetic_order": "antiferromagnetic", "kind_of_order_is_decided_in_this_method": true, "net_moment_μB_per_formula_unit": 0.0, "dimensions_of_bonding": 3, "is_polar": false, "nearest_neighbours_Å": {"V–V": 2.32, "Cr–Cr": 2.35, "V–Ge": 2.62}, "neighbours": {"V": "6 V (1 at 2.32, 1 at 2.38 and 4 at 2.87 Å), 4 Ge (2 at 2.62 and 2 at 2.63 Å) and 4 Cr at 2.88 Å", "Cr": "2 Cr at 2.35 Å (180° apart), 4 Ge at 2.63 Å and 8 V at 2.88 Å", "Ge": "8 V (4 at 2.62 and 4 at 2.63 Å) and 4 Cr at 2.63 Å [icosahedron]"}, "lowest_mixture_of_other_formulas": [{"formula": "V5Ge3", "space_group": "I4/mcm", "share_of_atoms": 0.5, "formation_energy_eV_per_atom": -0.422, "structure_is_from": "the Materials Project"}, {"formula": "V3Ge", "space_group": "Pm-3n", "share_of_atoms": 0.25, "formation_energy_eV_per_atom": -0.384, "structure_is_from": "the Materials Project"}, {"formula": "Cr", "share_of_atoms": 0.25}], "energy_above_that_mixture_meV_per_atom": 19}, "structure": {"cell": {"a": 4.698, "c": 4.699}, "sites": [["V", "4j", 0.247, 0, 0], ["Cr", "2f", 0.5, 0.5, 0.25], ["Ge", "2c", 0, 0.5, 0]], "relaxed_in": "r²SCAN", "before_relaxation": {"source": "a calculated one from the Open Quantum Materials Database", "space_group": "P4_2/mmc", "cell": {"a": 4.672, "c": 4.703}, "sites": [["V", "4j", 0.2497, 0, 0], ["Cr", "2f", 0.5, 0.5, 0.25], ["Ge", "2c", 0, 0.5, 0]]}}, "notes_on_the_results": {"notes": ["The relaxed crystal is itself among the listed phases, one from OQMD."]}, "run_times": {"relaxation_and_ground_state": ["The learned potential PET-OMat, first guess at the structure, which DFT may not use (8 atoms): 9 s on 4 vCPUs (AMD EPYC).", "r²SCAN single point, 13 runs: from 9 s (8 atoms, 432 k-points, light settings) to 53 s (8 atoms, 864 k-points, spin-polarised) on 4 vCPUs (AMD EPYC), summing to 4.9 min.", "r²SCAN single point, 10 runs (spin-polarised): from 9 s (16 atoms, 216 k-points, light settings) to 27 s (16 atoms, 432 k-points) on 16 vCPUs, summing to 2.9 min.", "r²SCAN relaxation, 2 runs (8 atoms, 360 k-points): 13 s (5 steps) and 15 s (7 steps) on 4 vCPUs (AMD EPYC).", "r²SCAN relaxation, 3 runs (spin-polarised): from 19 s (8 atoms, 320 k-points, 7 steps) to 34 s (16 atoms, 180 k-points, 8 steps) on 16 vCPUs (AMD EPYC), summing to 85 s.", "r²SCAN single point (8 atoms, 360 k-points, spin-polarised, light settings): 46 s on 4 vCPUs (AMD EPYC).", "r²SCAN single point with band energies (16 atoms, 432 k-points, bands at 128 k-points, spin-polarised): 39 s on 16 vCPUs (AMD EPYC).", "Together these used 1.7 vCPU-hours."]}}